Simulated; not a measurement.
{"formula": "K2CuP3S9", "space_group": "P2_1/c", "property": "orbital make-up of the electronic states", "method": {"name": "r²SCAN+rVV10, with Löwdin's projections of the states", "program": "our DFT code", "known_error": "In our tests on 61 crystals, our DFT code and VASP agreed within 0.05 eV on a centre and 1 point on a share nine times in ten, but another choice of orbitals often changes a share by 10 to 60% of itself, and typically moves a centre by 0.1 eV, or by 0.3 for an early metal's d and 0.7 for a metal's p."}, "notes": ["Our DFT code projects the states on free atoms' orbitals, made orthogonal by Löwdin's method, and our own script averages over energy, so counts and shares are approximate.", "A shell's centre is the mean energy of the middle 80% of its filled states, over all its element's atoms, and its marks are the means around their 10% and 90% points. Its count includes its share of the bonds, so a formally empty shell has one too.", "Energies are from the valence-band top, and states are counted down to −12 eV, or −17 for K 3p, P 3p and S 3p. A shell may have gaps between its marks, so its centre is a mean and needn't be a level. Weight in a distant band can pull a mark far out, and the centre too.", "The shares of the highest filled and the lowest empty state are means over any states that are degenerate with them. Those within 0.3 eV can differ, since a flatter band nearby can outweigh that state.", "The rest of the states lies in shells that aren't named, such as most elements' outer s, or in no orbital, as between the atoms. Most metals' empty p shells aren't projected on, so their neighbours' counts and shares take in part of that weight.", "The remaining notes are on the crystal's structure and ground state.", "r²SCAN+rVV10 puts Cu's and Ag's filled d levels too high, so such a compound's gap is typically 0.6 to 1.1 eV too narrow, and can close."], "structure": {"cell": {"a": 6.804, "b": 23.355, "c": 10.649, "beta": 118.96}, "sites": [["K", "4e", -0.0048, 0.0459, 0.2375], ["K", "4e", 0.3064, 0.6946, 0.1284], ["Cu", "4e", 0.2449, 0.607, 0.8121], ["P", "4e", 0.0888, 0.2232, 0.7819], ["P", "4e", 0.2176, 0.0974, 0.6577], ["P", "4e", 0.2448, 0.0999, 0.9938], ["S", "4e", 0.0706, 0.5739, 0.5824], ["S", "4e", 0.0996, 0.57, 0.9486], ["S", "4e", 0.1663, 0.1951, 0.3037], ["S", "4e", 0.2375, 0.7045, 0.8079], ["S", "4e", 0.2412, 0.1884, 0.6641], ["S", "4e", 0.2831, 0.19, 0.9926], ["S", "4e", 0.3938, 0.0666, 0.8723], ["S", "4e", 0.4016, 0.0715, 0.5687], ["S", "4e", 0.4593, 0.0777, 0.193]], "relaxed_in": "r²SCAN+rVV10", "starting_structure": "a calculated one from the Materials Project"}, "values": {"filled_shells": {"K 3p": {"electrons_per_atom": 6.0, "centre_eV": -13.48, "lower_mark_eV": -13.7, "upper_mark_eV": -13.2}, "Cu 3d": {"electrons_per_atom": 9.7, "centre_eV": -1.43, "lower_mark_eV": -3.1, "upper_mark_eV": -0.2}, "P 3p": {"electrons_per_atom": 2.8, "centre_eV": null, "lower_mark_eV": null, "upper_mark_eV": -3.8}, "S 3p": {"electrons_per_atom": 4.6, "centre_eV": -3.11, "lower_mark_eV": -6.9, "upper_mark_eV": -1.0}}, "shares_within_0.3_eV_of_the_valence_band_top_percent": {"Cu 3d": 49, "S 3p": 45, "P 3p": 2, "the rest": 5}, "shares_within_0.3_eV_of_the_conduction_band_bottom_percent": {"S 3p": 50, "P 3p": 14, "Cu 3d": 1, "the rest": 35}, "shares_of_the_highest_filled_state_percent": {"S 3p": 50, "Cu 3d": 45, "P 3p": 1, "the rest": 4}, "shares_of_the_lowest_empty_state_percent": {"S 3p": 49, "P 3p": 16, "Cu 3d": 1, "the rest": 34}}, "ground_state": {"method": "r²SCAN+rVV10", "program": "our DFT code", "energy_above_hull_meV_per_atom": 0, "magnetic_order": "none"}, "notes_on_the_results": {"notes": ["Part of P 3p lies far down, among the s bands, which pull its lower mark down to −13.9 eV, and can pull its centre too, which comes out at −8.14 eV, so neither is given as a value.", "The highest energy at which K 3p holds most of the states is −13.31 eV, with no empty range between that and the next filled states."]}, "run_times": {"this_property": ["Our DFT code, r²SCAN+rVV10 single point with density of states (60 atoms, 36 k-points, 162-point k-mesh for the density of states): 6.9 min on 16 vCPUs (AMD EPYC)."]}}